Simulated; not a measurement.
{"formula": "Ni", "space_group": "Fm-3m", "property": "surface energy and work function", "of": {"face": "(1 1 0)", "termination": "Ni, with Ni at 1.23 Å beneath it as cut"}, "method": {"name": "r²SCAN on a slab", "program": "dft", "known_error": "In our r²SCAN tests on four faces of Fe and Ni, work functions were 0.25 to 1.0 eV too low, and Fe's mean surface energy matched measurement; other magnets' are untested."}, "notes": ["The slab was started in the crystal's magnetic order, and no other was tried at the face.", "The surface stress is rough: in our test on one face of a metal, it went from 0.8 to 1.9 N/m with the mesh and the thickness.", "The moments are sizes, for each element's outermost atoms, however deep those lie. Each is within a sphere whose radius is about 0.4 of its atom's shortest bond, so a change in that bond at the face changes the value by that alone.", "The cut breaks 70.1 Ni–Ni (2.46 Å) bonds per nm², for the two new faces together.", "The slab is bare and stoichiometric. A learned potential (PET-OMat) chose its cut and starting positions, from which r²SCAN relaxed it. A reconstruction may have been missed, and no other thickness was tried.", "The remaining notes are on the crystal's structure and ground state.", "r²SCAN can give a metal moments that are too large, or that the real one lacks, and can choose the wrong order."], "caution": "The crystal's structure or ground state is in some doubt; see the notes after the results.", "structure": {"cell": {"a": 3.478}, "sites": [["Ni", "4a", 0, 0, 0]], "relaxed_in": "r²SCAN", "starting_structure": "a measured one from the Crystallography Open Database", "slab": {"atoms": 13, "thickness_A": 16.0, "surface_cell": {"a": 2.46, "b": 3.48, "gamma": 90.0}}}, "values": {"surface_energy_J_per_m2": 2.55, "work_function_eV": 4.33, "tensile_surface_stress_averaged_over_directions_N_per_m": 1.7, "outer_atoms_move_out_from_slab_middle_A": {"Ni": -0.09}, "moment_within_spheres_of_topmost_atoms_μB": {"Ni": 0.91}, "their_moment_within_spheres_in_the_crystal_μB": {"Ni": 0.81}}, "measured": ["The measured work function is 5.15 ± 0.1 eV, at room temperature, by photoelectric yield, on a polycrystalline film (Eastman, Physical Review B, 1970).", "The measured work function is 5.22 eV, of the clean (100) face, by photoelectric measurement, on a single crystal (Farnsworth and Madden, Journal of Applied Physics, 1961).", "The measured work function is 5.36 eV, on the (111) face, on a single crystal (quoted by Tran et al., arXiv:1902.07811, 2019).", "A measured value depends on the face, and on how clean and flat the surface was.", "Measured on Ni (Fm-3m): mean surface energy 2.28 J/m² (crystal-vapor).", "Measured on Ni (Fm-3m): mean surface energy 1.82 J/m².", "Measured on Ni (Fm-3m): mean surface energy 1.86 J/m² (in ultra high vacuum or helium).", "Measured: work function 5.04 eV (fcc, single crystal, (110) face, photoemission)."], "ground_state": {"method": "r²SCAN", "program": "dft", "energy_above_hull_meV_per_atom": 0, "magnetic_order": "ferromagnetic"}, "notes_on_the_results": {"notes": ["Another cut of this face gives 2.54 J/m².", "The remaining notes are on the crystal's structure and ground state.", "Only estimates put some other structures of this formula higher, so one may still be lower. They rest partly on a stored DFT result in the DFT code's r²SCAN, and partly on a structure that a learned potential relaxed, and DFT didn't."]}, "run_times": {"this_property": ["The learned potential PET-OMat, screening and relaxations of candidate slabs, 3 runs (at most 96 atoms): from 16 s (1 face) to 25 s (7 faces) on 16 vCPUs, summing to 61 s.", "r²SCAN relaxation in a fixed cell, 4 runs (spin-polarised, cell with vacuum): from 35 s (8 atoms, 225 k-points, 3 steps) to 15 min (26 atoms, 90 k-points, 5 steps) on 16 vCPUs (Intel Xeon), summing to 19 min.", "r²SCAN single point, 5 runs (spin-polarised): from 75 s (1 atom, 18,392 k-points) to 3.2 min (9 atoms, 484 k-points, cell with vacuum) on 4 vCPUs (Intel Xeon), summing to 11 min.", "r²SCAN single point, 3 runs (spin-polarised): from 2.9 min (13 atoms, 352 k-points, cell with vacuum) to 7.4 min (26 atoms, 176 k-points, cell with vacuum) on 16 vCPUs, summing to 13 min.", "Together these used 9.6 vCPU-hours.", "These runs were for 4 cuts of its faces together."]}}